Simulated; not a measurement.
{"formula": "SrCaPo2", "space_group": "R-3m", "property": "refractive index and optical absorption", "method": {"name": "r²SCAN+rVV10 by independent particles, moved to HSE06's gap, without excitons, local fields, phonons or spin–orbit coupling", "program": "dft", "known_error": "In our tests on 54 crystals with direct gaps over 1.2 eV, it missed the refractive index measured below the gap by 3% on average, while Abbe numbers were about a quarter too high, and absorption near the edge was often only half the measured."}, "notes": ["The onsets share the error of HSE06's gap. We have no test against measurement on compounds of Po or At, and in our tests on 56 of Tl, Pb or Bi, HSE06 without spin–orbit coupling missed the measured gap by 0.5 eV on average, and was usually too wide.", "The remaining notes are on the crystal's structure and ground state.", "Nearly all the compounds of Po from which the hull is built are copies of like elements' compounds, so a missing competing phase is likelier than usual.", "Without spin–orbit coupling, the gap in r²SCAN+rVV10 of a compound of Pb, Bi or Po can be far wider than the real one, as it is in PbTe and Bi₂Te₃.", "With spin–orbit coupling a gap in r²SCAN+rVV10 is usually too narrow, so it needn't be nearer the real one than the gap without."], "caution": "Some of these results are doubtful; see the notes after them.", "structure": {"cell": {"a": 4.705, "c": 23.068}, "sites": [["Sr", "3a", 0, 0, 0], ["Ca", "3b", 0, 0, 0.5], ["Po", "6c", 0, 0, 0.2457]], "relaxed_in": "r²SCAN+rVV10", "starting_structure": "a guess, made by putting other elements into another crystal's structure, with its cell estimated from like compounds, by learned potentials and a fit to DFT's volumes"}, "values": {"refractive_index_at_long_wavelengths": 2.6, "electronic_permittivity": 6.78, "refractive_index_at_589_nm": 2.93, "refractive_index_at_589_nm_by_polarisation": {"across c": 2.92, "along c": 2.93}, "birefringence_at_long_wavelengths": 0.004, "birefringence_at_589_nm": 0.009, "abbe_number": null, "onset_of_direct_absorption_at_1_per_μm_eV": 2.47, "onset_above_band_gap_eV": 0.35, "onset_of_direct_absorption_at_10_per_μm_eV": 2.89, "direct_absorption_at_589_nm_per_μm": 0, "efficiency_of_an_ideal_solar_cell_0.5_μm_thick_by_direct_absorption_percent": 10.7}, "ground_state": {"method": "r²SCAN+rVV10", "program": "dft", "energy_above_hull_meV_per_atom": 5, "magnetic_order": "none"}, "notes_on_the_results": {"notes": ["Every transition is moved up by 0.03 eV, which makes the least direct gap 2.40 eV, as in HSE06. The band gap in HSE06 is 2.12 eV, and without phonons nothing is absorbed between the two.", "The transition across r²SCAN+rVV10's least direct gap, at Γ, is allowed: its Kane energy 2|p|²/m is 14.93 eV, as a mean over polarisations. That is summed over the 3 transitions within about 0.03 eV of the lowest.", "The polarisations' onsets lie close together: their spread, from where one reaches 1 per μm to where all do, is 0.02 eV.", "Up to 9 eV, the mean ε₂, smoothed by 0.1 eV, has a peak of 12 at 4.9 eV.", "The mean index rises by 0.3843 from 656 to 486 nm, for an Abbe number of 5.0, which doesn't count, since the crystal absorbs at or near those wavelengths.", "Sunlight (AM1.5G) offers 12.1 mA/cm² above the band gap of 2.12 eV, of which a film 500 nm thick on a mirror, with no reflection at its front, absorbs 6.5 by direct transitions. With only the radiative loss of a perfect absorber with that gap, a film's efficiency would be 10.7%.", "Spin–orbit coupling, which is left out, narrows the least direct gap by 0.82 eV, and may move the onsets by as much. The absorption at 589 nm could then be much stronger. A solar cell's efficiency could be far from this one."]}, "run_times": {"this_property": ["HSE06 single point (4 atoms, 64 k-points): 4 s on 16 vCPUs (AMD EPYC).", "r²SCAN+rVV10 single point with independent-particle optics, 2 runs (4 atoms, 108 k-points): 19 s (1 k-point for the optics, 20 empty bands) and 5.1 min (36 empty bands, k·p interpolation between the k-points) on 4 vCPUs (Intel Xeon).", "Together these used 23 vCPU-minutes."]}}